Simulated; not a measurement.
{"material": "amorphous Si₀.₇Ta₀.₃O₂.₁₅ on InP", "family": "amorphous insulators on silicon, germanium and other cubic channels", "design": {"channel": "InP", "host": "Si", "guest": "Ta", "share": 0.3, "nitrogen": 0}, "what": "one cell of amorphous Si₀.₇Ta₀.₃O₂.₁₅", "formula": "Ta10O73Si24", "method": "Quenched from the melt with the learned potential PET-MAD, which also gave the vibrations, and relaxed with its cell in r²SCAN (our DFT code). The gap with vibrations is from one snapshot, so its difference from the gap at rest is noisy. A gap is at Γ. It passes over one filled level for every 20 anions, and up to as many empty ones that are spread over fewer than ten atoms. The optical permittivity is from r²SCAN in VASP.", "check_against_measurements": {"summary": "This method failed its check, against internal photoemission from one group on 12 channels and photoemission from seven groups on silicon. Between channels, a change in the insulator's conduction edge over the channel's valence edge was 0.68 eV off (root mean square), where 0.5 was allowed and predicting no change gives 0.70. A change of insulator was 0.69 eV off for electrons, against 0.64, and 0.87 for holes, against 0.92. Without silica, both were about twice as far off as predicting no change. Against internal photoemission, the conduction edges of insulators other than silica lay 0.5 eV too low on silicon, on average, and 0.5 eV too high on germanium. Barriers for holes were 0.7 eV too high on average, and Al₂O₃'s and HfO₂'s on silicon 0.9 to 2.3 eV too high. Nine of the alloy channels weren't compared, SiGe among them. The channel's gap, which the barrier for electrons subtracts, is unchecked, as are the density, the permittivity and the bonds.", "properties": {}}, "caveats": ["By our own rule, a cell is partly crystallised if its cations' strongest Bragg peak is over half a perfect crystal's. Glassy ones have 0.15 to 0.4 of it, and some lie between.", "The hybrid's gaps of these glasses can miss those of real films by about 2 eV either way. Silica's is 9.9 eV against a measured 8.9 (Afanas'ev and Stesmans, 2000)."], "quench_ps": 13.8, "partly_crystallised": false, "density_g_cm3": 3.8, "optical_permittivity_zz": 2.683, "gap_ev": {"r2scan": 4.712, "hse06": 5.861, "dielectric_dependent_pbe0": 7.858, "dielectric_dependent_pbe0_with_vibrations": 7.887}, "cations": {"Si": {"anions_around": 4.0, "median_bond_angstrom": 1.617}, "Ta": {"anions_around": 5.1, "median_bond_angstrom": 1.935}}, "largest_force_left_ev_angstrom": 0.044, "structure_from_learned_potential": {"lattice_angstrom": [[11.697, 0.0, 0.0], [0.0, 11.697, 0.0], [0.0, 0.0, 11.697]], "sites_fractional": [["O", 0.0745, 0.8017, 0.7386], ["O", 0.6946, 0.2443, 0.5821], ["O", 0.8498, 0.6208, 0.7163], ["O", 0.5094, 0.2115, 0.2049], ["O", 0.6727, 0.6941, 0.9744], ["O", 0.8301, 0.8401, 0.8808], ["Si", 0.0524, 0.823, 0.6041], ["Si", 0.4215, 0.6467, 0.3605], ["Ta", 0.5614, 0.9371, 0.1547], ["Si", 0.9726, 0.3697, 0.2299], ["Si", 0.1793, 0.1204, 0.7876], ["Si", 0.1896, 0.6592, 0.2401], ["Si", 0.6163, 0.4722, 0.3167], ["O", 0.1397, 0.5866, 0.3473], ["O", 0.9125, 0.2431, 0.2356], ["O", 0.204, 0.9822, 0.7801], ["Si", 0.9053, 0.503, 0.6655], ["O", 0.9671, 0.4237, 0.106], ["O", 0.9035, 0.439, 0.3283], ["Ta", 0.9422, 0.4491, 0.9415], ["O", 0.5169, 0.7891, 0.1145], ["O", 0.5073, 0.4713, 0.85], ["O", 0.2648, 0.9217, 0.9851], ["Si", 0.1974, 0.5807, 0.9834], ["O", 0.9198, 0.632, 0.2261], ["O", 0.6418, 0.4082, 0.4385], ["O", 0.4362, 0.6879, 0.6778], ["O", 0.0787, 0.9589, 0.5751], ["O", 0.0233, 0.9259, 0.947], ["O", 0.0571, 0.1431, 0.7297], ["Ta", 0.3312, 0.065, 0.9872], ["Si", 0.7608, 0.2114, 0.9396], ["O", 0.9351, 0.013, 0.1551], ["Ta", 0.7763, 0.6969, 0.8466], ["O", 0.4829, 0.0188, 0.0396], ["O", 0.4466, 0.0119, 0.2602], ["O", 0.9124, 0.8277, 0.3381], ["O", 0.1929, 0.5879, 0.122], ["Si", 0.5401, 0.703, 0.0079], ["O", 0.4222, 0.4664, 0.6356], ["O", 0.3094, 0.1382, 0.1308], ["O", 0.8481, 0.3164, 0.9504], ["O", 0.4159, 0.1087, 0.8529], ["Si", 0.8551, 0.7732, 0.4551], ["O", 0.1174, 0.1266, 0.3], ["O", 0.7212, 0.7982, 0.4707], ["O", 0.6551, 0.0384, 0.671], ["O", 0.9175, 0.8156, 0.57], ["Si", 0.3668, 0.589, 0.6167], ["O", 0.1046, 0.3502, 0.2727], ["O", 0.497, 0.8931, 0.726], ["Si", 0.604, 0.8459, 0.4154], ["O", 0.4965, 0.5793, 0.0491], ["O", 0.3286, 0.2085, 0.3438], ["Ta", 0.9666, 0.1005, 0.2822], ["O", 0.856, 0.5797, 0.9394], ["O", 0.6456, 0.7234, 0.7523], ["O", 0.4837, 0.2792, 0.7302], ["O", 0.0948, 0.503, 0.9345], ["O", 0.0183, 0.5245, 0.5848], ["O", 0.4677, 0.3598, 0.0415], ["Si", 0.5352, 0.9851, 0.6305], ["O", 0.9043, 0.8081, 0.1064], ["O", 0.3229, 0.6893, 0.2728], ["O", 0.1858, 0.7089, 0.9297], ["O", 0.858, 0.1137, 0.6506], ["O", 0.828, 0.0919, 0.9614], ["Si", 0.4428, 0.4773, 0.9731], ["Si", 0.7292, 0.1532, 0.681], ["Si", 0.8511, 0.5662, 0.3249], ["Ta", 0.1455, 0.8613, 0.8774], ["O", 0.3495, 0.6143, 0.4785], ["O", 0.1206, 0.7335, 0.5241], ["Si", 0.5113, 0.4126, 0.7254], ["Ta", 0.0011, 0.0987, 0.581], ["O", 0.6276, 0.3915, 0.2045], ["Si", 0.699, 0.3809, 0.5624], ["O", 0.7149, 0.2073, 0.8078], ["Si", 0.4028, 0.1685, 0.7295], ["O", 0.5434, 0.9292, 0.5061], ["O", 0.1018, 0.7672, 0.222], ["O", 0.7151, 0.5677, 0.3004], ["Si", 0.3963, 0.1389, 0.2401], ["O", 0.639, 0.9081, 0.2988], ["O", 0.9412, 0.4289, 0.7763], ["Si", 0.9616, 0.7637, 0.2219], ["O", 0.9185, 0.0709, 0.4323], ["O", 0.4909, 0.5329, 0.3207], ["O", 0.2007, 0.1505, 0.9214], ["O", 0.2686, 0.1956, 0.7103], ["O", 0.4412, 0.0854, 0.6263], ["O", 0.7064, 0.9437, 0.0804], ["O", 0.3116, 0.5092, 0.9489], ["Ta", 0.8614, 0.9413, 0.0194], ["O", 0.2345, 0.5794, 0.6515], ["O", 0.8265, 0.4309, 0.5761], ["O", 0.471, 0.7458, 0.8946], ["Si", 0.5135, 0.7629, 0.7637], ["Ta", 0.1496, 0.5684, 0.5111], ["Si", 0.5682, 0.3, 0.1182], ["O", 0.6579, 0.2369, 0.0322], ["O", 0.8711, 0.6355, 0.443], ["O", 0.6341, 0.4393, 0.6702], ["O", 0.0914, 0.2116, 0.5062], ["O", 0.5135, 0.7437, 0.3895], ["O", 0.2104, 0.4086, 0.47], ["Ta", 0.1854, 0.2734, 0.3883]]}, "structure_after_r2scan": {"lattice_angstrom": [[11.752, 0.313, 0.089], [0.313, 11.918, -0.251], [0.089, -0.251, 11.406]], "sites_fractional": [["O", 0.0838, 0.8062, 0.7347], ["O", 0.706, 0.2324, 0.5661], ["O", 0.8411, 0.6067, 0.7128], ["O", 0.5119, 0.2295, 0.1987], ["O", 0.6593, 0.6839, 0.977], ["O", 0.825, 0.8226, 0.8873], ["Si", 0.0482, 0.8215, 0.6011], ["Si", 0.4168, 0.6466, 0.3606], ["Ta", 0.5682, 0.9374, 0.1586], ["Si", 0.9784, 0.3699, 0.2263], ["Si", 0.1811, 0.1121, 0.7913], ["Si", 0.1868, 0.6537, 0.2416], ["Si", 0.6187, 0.4731, 0.3172], ["O", 0.1467, 0.5741, 0.3446], ["O", 0.92, 0.2482, 0.2268], ["O", 0.2164, 0.9765, 0.78], ["Si", 0.9051, 0.4916, 0.657], ["O", 0.978, 0.4185, 0.0992], ["O", 0.9033, 0.4441, 0.3241], ["Ta", 0.9428, 0.4405, 0.934], ["O", 0.5148, 0.7937, 0.1257], ["O", 0.5147, 0.4868, 0.8521], ["O", 0.2608, 0.924, 0.9921], ["Si", 0.1912, 0.5799, 0.9738], ["O", 0.9091, 0.634, 0.225], ["O", 0.644, 0.4021, 0.4344], ["O", 0.4194, 0.715, 0.6795], ["O", 0.0781, 0.949, 0.5628], ["O", 0.0225, 0.9209, 0.9426], ["O", 0.0597, 0.1331, 0.7314], ["Ta", 0.3314, 0.0625, 0.9914], ["Si", 0.7684, 0.2075, 0.9305], ["O", 0.9392, 0.014, 0.1494], ["Ta", 0.7659, 0.686, 0.8485], ["O", 0.4783, 0.9985, 0.0363], ["O", 0.4704, 0.0346, 0.2664], ["O", 0.8972, 0.8248, 0.3489], ["O", 0.1893, 0.5871, 0.116], ["Si", 0.5269, 0.7078, 0.0128], ["O", 0.4398, 0.4941, 0.6342], ["O", 0.3186, 0.1447, 0.1353], ["O", 0.8575, 0.3057, 0.9417], ["O", 0.4176, 0.1309, 0.8701], ["Si", 0.8452, 0.772, 0.4679], ["O", 0.1297, 0.1302, 0.2898], ["O", 0.7099, 0.7946, 0.4882], ["O", 0.6664, 0.0317, 0.6544], ["O", 0.911, 0.8174, 0.5823], ["Si", 0.3639, 0.6069, 0.6211], ["O", 0.1065, 0.3494, 0.2774], ["O", 0.5076, 0.9059, 0.7383], ["Si", 0.5948, 0.8361, 0.4226], ["O", 0.4708, 0.5948, 0.0523], ["O", 0.3386, 0.2164, 0.3523], ["Ta", 0.9796, 0.1087, 0.2712], ["O", 0.8425, 0.5628, 0.9373], ["O", 0.637, 0.7191, 0.7515], ["O", 0.4573, 0.3023, 0.7367], ["O", 0.0853, 0.5128, 0.9243], ["O", 0.0179, 0.5192, 0.58], ["O", 0.4719, 0.3741, 0.0386], ["Si", 0.5396, 0.9896, 0.6358], ["O", 0.9056, 0.8109, 0.1104], ["O", 0.3178, 0.6868, 0.2716], ["O", 0.1885, 0.7074, 0.9259], ["O", 0.8661, 0.1014, 0.6457], ["O", 0.8275, 0.0834, 0.9524], ["Si", 0.438, 0.4871, 0.9717], ["Si", 0.7352, 0.1443, 0.6681], ["Si", 0.8466, 0.5695, 0.3267], ["Ta", 0.1545, 0.8594, 0.8781], ["O", 0.3427, 0.6204, 0.4798], ["O", 0.1106, 0.7251, 0.5169], ["Si", 0.5115, 0.4217, 0.7257], ["Ta", 0.01, 0.0939, 0.5764], ["O", 0.6367, 0.3969, 0.1971], ["Si", 0.7047, 0.3679, 0.5557], ["O", 0.7167, 0.203, 0.7979], ["Si", 0.4002, 0.1832, 0.743], ["O", 0.5274, 0.9267, 0.5101], ["O", 0.0921, 0.759, 0.2355], ["O", 0.7103, 0.5691, 0.3097], ["Si", 0.41, 0.1549, 0.2411], ["O", 0.6348, 0.8866, 0.3025], ["O", 0.9455, 0.4164, 0.7648], ["Si", 0.9527, 0.7609, 0.2292], ["O", 0.9304, 0.0823, 0.4222], ["O", 0.4902, 0.5314, 0.3216], ["O", 0.1937, 0.1431, 0.9297], ["O", 0.2652, 0.19, 0.7183], ["O", 0.4556, 0.1, 0.6402], ["O", 0.7107, 0.9497, 0.0855], ["O", 0.3063, 0.5033, 0.9358], ["Ta", 0.8646, 0.9374, 0.0163], ["O", 0.2341, 0.5859, 0.6571], ["O", 0.8294, 0.4181, 0.5667], ["O", 0.4634, 0.7595, 0.8996], ["Si", 0.5085, 0.7749, 0.7666], ["Ta", 0.1512, 0.5638, 0.5129], ["Si", 0.5728, 0.3101, 0.1106], ["O", 0.6629, 0.2406, 0.0231], ["O", 0.8675, 0.6364, 0.4501], ["O", 0.6387, 0.4177, 0.6733], ["O", 0.1009, 0.2069, 0.51], ["O", 0.506, 0.7387, 0.396], ["O", 0.2131, 0.4049, 0.4784], ["Ta", 0.1881, 0.2718, 0.3923]]}, "run_times": ["r²SCAN and HSE06 on the channel's crystal in our DFT code (8 atoms): 28 s on 16 vCPUs (AMD EPYC).", "melt, quench and vibrations of the glass with PET-MAD, 6 runs (107 atoms): 2,480 to 3,565 s each on 4 vCPUs (AMD EPYC).", "r²SCAN relaxation of the glass in our DFT code, 6 runs (107 atoms): 156 to 542 s each on 16 vCPUs (Intel Xeon).", "levels of the glass in our DFT code, once with HSE06 and twice with dielectric-dependent PBE0, 6 runs (107 atoms): 221 to 719 s each on 16 vCPUs (AMD EPYC, Intel Xeon).", "melt and quench of the insulator on the channel with PET-MAD, 10 runs (248 atoms): 634 to 2,780 s each on 16 vCPUs (AMD EPYC, Intel Xeon).", "r²SCAN relaxation of the stack in our DFT code, 10 runs (248 atoms): 253 to 411 s each on 16 vCPUs (AMD EPYC, Intel Xeon)."]}